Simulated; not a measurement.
{"formula": "TiV4Fe5", "space_group": "P4/mmm", "property": "magnetocrystalline anisotropy and orbital moments", "method": {"name": "r²SCAN with spin–orbit coupling, in the projected form, by second variation, summed by tetrahedra", "program": "dft", "known_error": "On 20 ferromagnetic metals in our tests, given their measured structures and orders, it had the measured easy direction for 16 and the anisotropy constant within a factor of two for 10, but another order can reverse its sign. r²SCAN has no unique form for spins that can tilt. On 60 random magnets with small cells, in the DFT code but with smearing, older PAW data and coarser k-meshes, the spin–orbit part in its multicollinear form, which we trust less, differed from the projected form's by a median of 21%, and had the other sign for 6. In the projected form, second variation came within 10% of self-consistent runs for 56 of the 58 of those that had both."}, "notes": ["The anisotropy is for 0 K, and includes the dipolar energy. We haven't tested the orbital moments against measurements.", "The remaining notes are on the crystal's structure and ground state.", "r²SCAN puts the magnetic metals Cr, Fe and Co too low in energy beside many of their compounds, so one that has been made can seem unstable, most of all where that element is among its competing phases.", "r²SCAN can give a metal moments that are too large, or that the real one lacks, and can choose the wrong order."], "caution": "Some of these results are doubtful; see the notes after them.", "values": {"anisotropy_constant_MJ_per_m3": -0.032, "anisotropy_energy_meV_per_magnetic_atom": -0.0029, "easy_plane_at_right_angles_to": "c", "direction_is_clear_of_the_k_point_error": false, "spin_magnetisation_T": 0.33, "orbital_moments_μB": {"spins along c": {"Ti": -0.022, "V1": -0.025, "V2": -0.025, "Fe1": 0.046, "Fe2": 0.039, "Fe3": 0.046}, "spins along a": {"Ti": -0.022, "V1": -0.026, "V2": -0.025, "Fe1": 0.045, "Fe2": 0.041, "Fe3": 0.045}}}, "structure": {"cell": {"a": 2.947, "c": 14.772}, "sites": [["Ti", "1a", 0, 0, 0], ["V", "2g", 0, 0, 0.2022], ["V", "2g", 0, 0, 0.401], ["Fe", "1d", 0.5, 0.5, 0.5], ["Fe", "2h", 0.5, 0.5, 0.107], ["Fe", "2h", 0.5, 0.5, 0.3027]], "relaxed_in": "r²SCAN", "starting_structure": "a calculated one from the Alexandria database"}, "ground_state": {"method": "r²SCAN", "program": "dft", "energy_above_hull_meV_per_atom": 45, "magnetic_order": "ferrimagnetic"}, "notes_on_the_results": {"notes": ["In the calculated order, spins are opposed in all of the Fe2–V1 pairs at 2.51 Å and in all of the Fe3–V2 pairs at 2.54 Å. An element's sites are numbered as they come in the structure. The real crystal's pattern can be another.", "Spin–orbit coupling is added to the collinear state by second variation. In r²SCAN the spin moments within atomic spheres are Ti −0.80, V1 −1.36, V2 −1.33, Fe1 2.44, Fe2 2.20, Fe3 2.46 μB. The magnetic atoms are taken to be those of V1, V2, Fe1, Fe2 and Fe3.", "The spins come out lying in the plane at right angles to c. Along c they cost 0.0029 meV per magnetic atom more, so K = −0.0321 MJ/m³, to within about 0.0242 from the k-points and how they are summed. K is too near its error, so which direction is easier isn't settled.", "In meV per magnetic atom, the energy along a less that along c is made of −0.0013 from spin–orbit coupling in second variation with smearing, −0.0019 from removing the smearing and +0.0003 from the dipolar fields between the atoms (without a sample's shape). Half the change in each element's spin–orbit energy is Ti +0.0013, V −0.0023, Fe −0.0003. That splits what two elements cause together equally between them, and would add up to the first part if second order were exact. The shares leave out what removing the smearing adds, so they are at best a rough guide to which element causes the anisotropy.", "Orbital moments are means over a site's atoms, projected on orthogonalised (Löwdin) atomic orbitals, in second variation, and positive where parallel to the atom's spin.", "The anisotropy field 2|K|/M would be 0.241 T, but no field, magnetic hardness or energy product is given as a value, since K's sign isn't settled.", "The dipolar part is summed over the spin density of the run without spin–orbit coupling. It leaves out each atom's field on itself, taking an atom to be all the points that lie nearest to it. With touching spheres as the atoms, it would be +0.0004 meV per magnetic atom, in place of +0.0003.", "In its projected form, r²SCAN sees the spin density only along the direction that is being tested, so a tilt of the spins away from that direction has no exchange field.", "The finest k-mesh has 4,056 points. The directions' energies are summed on it by tetrahedra, which have no smearing but converge more slowly with the k-mesh. The density, the spin and orbital moments and the elements' shares have a Gaussian smearing of 0.1 eV. The PAW data and the cutoff, of 561 eV, are the defaults of the DFT code."]}, "run_times": {"this_property": ["r²SCAN single point (10 atoms, 507 k-points, spin-polarised): 40 s on 4 vCPUs (Intel Xeon).", "NumPy and SciPy, dipolar sum over the spin density: 7 s on 4 vCPUs (Intel Xeon).", "r²SCAN single point with force-theorem magnetic anisotropy, continued from the converged state (10 atoms, 507 k-points, 4,056-point k-mesh for the non-self-consistent bands, spin-polarised): 6.8 min on 4 vCPUs (Intel Xeon).", "Together these used 30 vCPU-minutes."]}}